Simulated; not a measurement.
{"formula": "DyAgSe2", "space_group": "I4_1md", "property": "surface energy and band edges", "of": {"face": "(1 0 5)", "terminations": ["Se, with Ag at 0.22 Å beneath it as cut", "Ag, with Se at 0.62 Å beneath it as cut"]}, "method": {"name": "r²SCAN on a slab", "program": "our DFT code"}, "notes": ["The cut breaks 6.9 Dy–Se (2.83 to 2.88 Å) and 5.7 Ag–Se (2.84 to 2.91 Å) bonds per nm², for the two new faces together.", "The slab's two sides differ, so its energy and stress are their means, and any pair of numbers is in the order of the terminations.", "The slab is bare and stoichiometric. A learned potential (PET-OMat) chose its cut.", "The remaining notes are on the crystal's structure and ground state.", "A real form can lie above another if it is made at high pressure or temperature. DFT can also misrank two forms, as r²SCAN puts rutile above anatase, and hcp Co above bcc.", "Dy is calculated as trivalent, with its 4f electrons held in the core, so their moment and levels are left out. Its PAW file is pslibrary's, regenerated with an added f projector that was set by agreement with VASP.", "r²SCAN puts Cu's and Ag's filled d levels too high, so such a compound's gap is typically 0.6 to 1.1 eV too narrow, and can close."], "caution": "Some of these results are doubtful; see the notes after them.", "values": {"mean_surface_energy_J_per_m2": null, "ionisation_energy_eV": null, "electron_affinity_eV": null}, "structure": {"cell": {"a": 5.655, "c": 12.314}, "sites": [["Ag", "4a", 0, 0, 0], ["Dy", "4a", 0, 0, 0.4644], ["Se", "4a", 0, 0, 0.2303], ["Se", "4a", 0, 0, 0.6951]], "relaxed_in": "r²SCAN", "starting_structure": "a calculated one from the Materials Project", "slab": {"atoms": 64, "thickness_A": 18.1, "surface_cell": {"a": 5.65, "b": 15.68, "gamma": 100.4}}}, "ground_state": {"method": "r²SCAN", "program": "our DFT code", "energy_above_hull_meV_per_atom": 37, "magnetic_order_without_4f_moments": "none"}, "notes_on_the_results": {"notes": ["As cut, the slab has an electric field inside, from a polar cut or from charge that passes between its sides, and it wasn't relaxed. Another termination of this face needn't have one. Such a field tilts a slab's levels, and makes its energy depend on its thickness. So its figures are unreliable, and none is given as a value.", "The remaining notes are on the crystal's structure and ground state.", "The crystal lies 37 meV per atom above another structure of this formula, one built by analogy with a form of DyAgTe₂, in space group P-42_1m."], "on_the_method": {"known_error": "None applies, since it gives no value."}}, "run_times": {"this_property": ["The learned potential PET-OMat, first guess at the structure, which DFT may not use (8 atoms): 11 s on 4 vCPUs (AMD EPYC).", "The learned potential PET-OMat, screening and relaxations of candidate slabs, 5 runs (at most 128 atoms): from 53 s (1 face) to 7.2 min (13 faces) on 16 vCPUs, summing to 16 min.", "Our DFT code, r²SCAN single point, 16 runs: from 14 s (32 atoms, 16 k-points, cell with vacuum) to 13 min (48 atoms, 50 k-points, cell with vacuum) on 16 vCPUs, summing to 71 min.", "Our DFT code, r²SCAN single point, 10 runs: from 19 s (8 atoms, 80 k-points) to 4.9 min (8 atoms, 1,000 k-points) on 4 vCPUs (Intel Xeon), summing to 11 min.", "Our DFT code, r²SCAN relaxation in a fixed cell, 2 runs (6 k-points, cell with vacuum): 39 s (32 atoms, 6 steps) and 46 s (48 atoms, 8 steps) on 16 vCPUs.", "Our DFT code, r²SCAN single point with band energies (48 atoms, 8 k-points, bands at 18 k-points, cell with vacuum): 80 s on 16 vCPUs (AMD EPYC).", "Our DFT code, r²SCAN single point with band energies, 2 runs (8 atoms, bands at 1 k-point): 10 s (32 k-points) and 11 s (75 k-points) on 4 vCPUs (Intel Xeon).", "Our DFT code, HSE06 single point with band energies (8 atoms, 75 k-points, bands at 2 k-points): 45 s on 16 vCPUs (AMD EPYC).", "Our DFT code, HSE06 single point (32 atoms, 3 k-points, cell with vacuum): 6.8 min on 16 vCPUs (AMD EPYC).", "Together these used 27 vCPU-hours.", "These runs were for 8 cuts of its faces together."]}}